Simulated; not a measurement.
{"formula": "Na2TlSnBr6", "space_group": "R3", "property": "band gap", "method": {"name": "HSE06, without phonons or spin–orbit coupling, but for the values that name the coupling", "program": "dft", "known_error": "We have no test on such magnets, and in our tests on 44 magnetic insulators of 3d metals HSE06 missed the measured gap by 0.7 eV on average."}, "notes": ["Whether the gap is direct is judged in the zone of the magnetic cell, which is twice as large as the crystal's primitive cell and folds its bands.", "That is with the moments along c, and is only an estimate, since a magnet's band edges may be other states in the two methods.", "The remaining notes are on the crystal's structure and ground state.", "r²SCAN+rVV10 can choose the wrong magnetic order, or give one to a crystal that really has none."], "structure": {"cell": {"a": 7.395, "c": 20.386}, "sites": [["Na", "3a", 0, 0, 0], ["Na", "3a", 0, 0, 0.4834], ["Tl", "3a", 0, 0, 0.1892], ["Sn", "3a", 0, 0, 0.6732], ["Br", "9b", 0.011, 0.6595, 0.4139], ["Br", "9b", 0.0451, 0.3132, 0.5876]], "relaxed_in": "r²SCAN+rVV10", "starting_structure": "a calculated one from the Alexandria database"}, "values": {"band_gap_eV": 0.62, "gap_type": "indirect", "least_direct_gap_eV": 0.77, "band_gap_with_spin_orbit_eV": 0.58, "sizes_of_the_largest_moments_within_atomic_spheres_μB": {"Sn": 0.24}}, "ground_state": {"method": "r²SCAN+rVV10", "program": "dft", "energy_above_hull_meV_per_atom": 88, "band_gap_eV": 0.2, "band_gap_with_spin_orbit_eV": 0.17, "magnetic_order": "antiferromagnetic"}, "notes_on_the_results": {"notes": ["The gap with spin–orbit coupling is HSE06's, less the 0.04 eV that the coupling takes from the gap in r²SCAN+rVV10 on this structure.", "The coupling changes the ground state's gap by at most a third, and on average narrows its direct gaps by under a third of the least one, so the bands are taken not to be inverted by it."]}, "run_times": {"this_property": ["HSE06 single point with band energies, 2 runs (20 atoms, 18 k-points, spin-polarised): 2.5 min (bands at 7 k-points) and 3.1 min (bands at 9 k-points) on 32 vCPUs (Intel Xeon)."]}}